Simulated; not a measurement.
{"series": "Ni in place of Al at the grain boundaries of RuAl (CsCl type)", "what_changes": "the boundary", "about": "These values are gathered from the members' own records, and the series may have further members that aren't given here. A pair of members is compared in the methods that have both. The methods disagree on it if two put it in opposite orders, each by more than any stated margin, and it's otherwise too close to tell if one is within that margin. Signs are counted likewise. A percentage is null where the mean size is within the margin. Agreement between methods doesn't show that they're right.", "quantities": [{"quantity": "segregation energy, in eV: the guest's lowest form at the boundary less its lowest in the bulk, so negative where it's bound", "methods_and_checks": ["r²SCAN relaxations, from a learned potential's search, with the other methods as single points on those structures, scaled to their own lattices. They're at 0 K, with one guest in a small periodic cell. A guest is kept to its named sort of site, in the bulk too, though it may prefer another. In our tests on 6 cases in conducting compounds, twice the area moved the lowest segregation energy by 0.03 eV on average (3% of the mean size, and at most 0.05 eV), and the change in the work of separation by 0.02 eV on average (2% of the mean size, and at most 0.03 eV). Harder searches on other potentials found a form over 0.05 eV lower, in the bulk or at the boundary, in 1 of 20 random cases, and on the faces in 1 of 20. The wider cells were of NiAl, RuAl and TiN, the searches were in those, ZrN and TaN, and neither had a silicide or an antisite. Too few measurements could be compared to pass or fail our segregation energies in conducting compounds. Against the only one, a loosely measured free energy in NiAl, r²SCAN bound the guest too strongly, by 438% of the measured size."], "members": [{"member": "Σ3 (112)[1-10] symmetric tilt boundary", "note": "A form at the boundary that relaxed about 0.8 eV lower isn't counted, since in it the guest or a host's atom moved to the other element's site. In r²SCAN, at the boundary, the cell without the guest is magnetic, which may be an artefact.", "r²SCAN": -0.23, "PBEsol": -0.26, "RPBE": -0.25}, {"member": "Σ5 (310)[001] symmetric tilt boundary", "r²SCAN": -0.54, "PBEsol": -0.58, "RPBE": -0.62}, {"member": "Σ7 (321)[-111] symmetric tilt boundary", "r²SCAN": -0.27, "PBEsol": -0.32, "RPBE": -0.29}, {"member": "Σ3 (111)[1-10] symmetric tilt boundary", "r²SCAN": -0.32, "PBEsol": -0.34, "RPBE": -0.31}, {"member": "Σ9 (221)[1-10] symmetric tilt boundary", "r²SCAN": -0.2, "PBEsol": -0.27, "RPBE": -0.22}], "agreement": {"margin": 0.05, "all methods": {"on_each_member's_sign": {"agree": 5, "disagree": 0}, "on_each_pair's_order": {"agree": 6, "disagree": 0, "too_close_to_tell": 4}}, "PBEsol against r²SCAN": {"on_each_member's_sign": {"agree": 5, "disagree": 0}, "on_each_pair's_order": {"agree": 6, "disagree": 0, "too_close_to_tell": 4}, "mean_difference": -0.042, "mean_absolute_difference_as_percent_of_the_mean_size": 13.5, "mean_absolute_difference_in_changes_between_members_as_percent_of_their_mean_size": 15.6}, "RPBE against r²SCAN": {"on_each_member's_sign": {"agree": 5, "disagree": 0}, "on_each_pair's_order": {"agree": 7, "disagree": 0, "too_close_to_tell": 3}, "mean_difference": -0.026, "mean_absolute_difference_as_percent_of_the_mean_size": 9.6, "mean_absolute_difference_in_changes_between_members_as_percent_of_their_mean_size": 23.4}}}]}